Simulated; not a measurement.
{"material": "GaN with Be on 6.25% of the cation sites and compensating vacancies on 2.08% of the N sites, stress-free", "series": ["Wurtzites with 3 Be on cation sites and 1 anion vacancy, in a cell of 48 formula units, stress-free: the host changes", "GaN with 3 X on cation sites and 1 anion vacancy, in a cell of 48 formula units, stress-free: the element X changes", "GaN with 3n Be on cation sites and n anion vacancies, in a cell of 48 formula units, stress-free: the number n changes"], "method": "Plane-wave PAW DFT in our DFT code, with static nuclei, in a neutral periodic cell of 48 formula units, Ga45Be3N47. Structures were searched with the learned potential PET-MAD, which also proposed the steps, and relaxed on r²SCAN+rVV10's forces at the k-point (¼, ¼, ¼). Values in r²SCAN, PBEsol and LDA are each relaxed again in that functional, on its own lattice, and HSE06's are single points on the r²SCAN+rVV10 structures. Energies, gaps and charges are taken on four k-points that include Γ, after a search for lower electronic states, which also tries spin in the main method, and in the others if the gap is narrow. A gap is between the last filled and the first empty level there, a defect's included. The smooth cutoff is centred at 570 eV, or 510 eV in HSE06. The cell's size and c/a are free, and it keeps its hexagonal or cubic shape. The cations are in one fixed quasi-random arrangement. Coordinations are Hoppe's effective ones, with their weighted bond lengths. PET-MAD tried each compensating vacancy or guest anion on each site in turn, separately in each stress-free phase. The layered structure is the wurtzite's own cell, relaxed with each column's mean buckling held at zero, so it needn't be a minimum. Rock salt and zinc blende have a quasi-random arrangement of their own. Two cells' levels are lined up by the mean electrostatic potential at their N atoms. There is no vibrational, surface or interface energy.", "known_errors": ["The checks against measurements give mean differences, for r²SCAN+rVV10 unless another method is named. Our marks were set beforehand. A value's is in brackets, and changes between compositions or stresses have to be within 50% of their size, with 80% going the right way.", "The lattice constant a, against AlScN and GaScN films: 0.8% off on 13 values (mark 1%); the changes are 31% off; 9 of 9 go the right way. This met our marks.", "The ratio c/a, against AlScN, AlBN, GaScN and ZnMgO films: 0.9% off on 20 values (mark 1.5%); the changes are 33% off; 12 of 12 go the right way. This met our marks.", "The HSE06 gap, against AlScN, AlBN, AlYN and ZnMgO films: 12% off on 13 values (mark 10%); the changes are 39% off; 7 of 8 go the right way. This missed our marks.", "The dopant's share past which rock salt is lower than wurtzite, against where it first appears in films: 33% off on 4 values (mark 25%). This missed our marks. It's 49% against 35 to 40% in AlScN, 37% against 58% in ZnMgO, and 19% against 30% in AlCrN.", "Other dopants weren't checked, nor the effects of vacancies or strain.", "VASP's r²SCAN+rVV10 differs by 1% on 7 energies (of 339 meV per formula unit on average).", "In undoped crystals, on 33 energies (of 350 meV per formula unit on average), the differences from the RPA are 3% for r²SCAN+rVV10, 5% for r²SCAN, 9% for PBEsol, 6% for LDA and 4% for HSE06.", "A doped cell's stress-free phases are searched twice, the second time harder. So a lower form may remain.", "Another quasi-random arrangement of the dopants changed 36 energies between phases by 5% on average, and 27 meV per formula unit at most."], "energy_over_the_wurtzite_phase_meV_per_formula_unit": {"layered hexagonal (held flat)": {"r²SCAN+rVV10": 445.9, "r²SCAN": 452.2, "PBEsol": 425.1, "LDA": 441.9, "HSE06": 449.5, "methods_agree_on_the_sign": "yes"}, "rock salt": {"r²SCAN+rVV10": 822.7, "r²SCAN": 871.4, "PBEsol": 787.5, "LDA": 805.8, "HSE06": 878.7, "methods_agree_on_the_sign": "yes"}, "zinc blende": {"r²SCAN+rVV10": -4.0, "r²SCAN": -3.6, "PBEsol": -4.0, "LDA": -5.4, "HSE06": 0.3, "methods_agree_on_the_sign": "too close to tell"}}, "lowest_of_these": {"r²SCAN+rVV10": "zinc blende", "r²SCAN": "zinc blende", "PBEsol": "zinc blende", "LDA": "zinc blende", "HSE06": "wurtzite or zinc blende (within 2 meV)"}, "changes": {"from": "GaN, stress-free", "the layered hexagonal (held flat) phase's energy over the wurtzite phase's, in meV per formula unit": {"r²SCAN+rVV10": -44.3, "r²SCAN": -43.2, "PBEsol": -43.0, "LDA": -45.1, "HSE06": -40.2, "methods_agree_on_the_sign": "yes"}, "the rock salt phase's energy over the wurtzite phase's, in meV per formula unit": {"r²SCAN+rVV10": -68.6, "r²SCAN": -75.7, "PBEsol": -73.0, "LDA": -74.8, "HSE06": -76.4, "methods_agree_on_the_sign": "yes"}, "the zinc blende phase's energy over the wurtzite phase's, in meV per formula unit": {"r²SCAN+rVV10": -17.7, "r²SCAN": -17.6, "PBEsol": -15.6, "LDA": -16.2, "HSE06": -18.6, "methods_agree_on_the_sign": "yes"}, "the wurtzite phase's gap, in eV": {"r²SCAN+rVV10": -1.05, "r²SCAN": -0.94, "PBEsol": -0.79, "LDA": -1.05, "HSE06": -1.15, "methods_agree_on_the_sign": "yes"}, "the wurtzite phase's last filled and first empty levels, in eV": {"HSE06": [0.02, -1.12]}}, "phases": {"wurtzite": {"search": "PET-MAD relaxed 91 starts, of which 91 kept this phase, and r²SCAN+rVV10 refined 11.", "r²SCAN+rVV10": {"a_A": 3.162, "c_A": 5.161, "c_over_a": 1.632, "mean_u": 0.3766, "least_and_most_buckling_of_a_column_A": [0.41, 0.71], "volume_per_cation_site_A3": 22.35, "by_element": {"Ga": {"coordination": 3.9, "bond_A": 1.938, "bader_charge_e": 1.66}, "Be": {"coordination": 3.6, "bond_A": 1.774, "bader_charge_e": 1.73}, "N": {"coordination": 3.9, "bond_A": 1.925, "bader_charge_e": -1.7}}}, "r²SCAN": {"a_A": 3.169, "c_A": 5.172}, "PBEsol": {"a_A": 3.167, "c_A": 5.172}, "LDA": {"a_A": 3.138, "c_A": 5.127}, "gap_eV": {"r²SCAN+rVV10": 1.32, "r²SCAN": 1.42, "PBEsol": 1.1, "LDA": 1.08, "HSE06": 2.11}, "lowest_sites_found": [{"what": "anion vacancy", "bonded_sites": ["Be", "Ga", "Ga", "Ga"], "nearest_dopant_A": 2.0}]}, "layered hexagonal (held flat)": {"r²SCAN+rVV10": {"a_A": 3.286, "c_A": 4.671, "c_over_a": 1.421, "mean_u": 0.5, "least_and_most_buckling_of_a_column_A": [0.0, 0.0], "volume_per_cation_site_A3": 21.84, "by_element": {"Ga": {"coordination": 3.6, "bond_A": 1.94, "bader_charge_e": 1.69}, "Be": {"coordination": 3.0, "bond_A": 1.732, "bader_charge_e": 1.74}, "N": {"coordination": 3.5, "bond_A": 1.919, "bader_charge_e": -1.73}}}, "r²SCAN": {"a_A": 3.287, "c_A": 4.713}, "PBEsol": {"a_A": 3.291, "c_A": 4.69}, "LDA": {"a_A": 3.263, "c_A": 4.639}, "gap_eV": {"r²SCAN+rVV10": 0.87, "r²SCAN": 0.9, "PBEsol": 0.54, "LDA": 0.62, "HSE06": 1.56}, "last_filled_and_first_empty_levels'_shifts_from_the_wurtzite_phase_eV": {"HSE06": [0.48, -0.07]}}, "rock salt": {"search": "PET-MAD relaxed 99 starts, of which 98 kept this phase, and r²SCAN+rVV10 refined 18.", "r²SCAN+rVV10": {"a_A": 4.214, "volume_per_cation_site_A3": 18.71, "by_element": {"Ga": {"coordination": 5.7, "bond_A": 2.091, "bader_charge_e": 1.75}, "Be": {"coordination": 3.3, "bond_A": 1.738, "bader_charge_e": 1.73}, "N": {"coordination": 5.4, "bond_A": 2.062, "bader_charge_e": -1.78}}}, "r²SCAN": {"a_A": 4.228}, "PBEsol": {"a_A": 4.231}, "LDA": {"a_A": 4.189}, "gap_eV": {"r²SCAN+rVV10": 1.34, "r²SCAN": 1.43, "PBEsol": 0.98, "LDA": 0.94, "HSE06": 2.08}, "last_filled_and_first_empty_levels'_shifts_from_the_wurtzite_phase_eV": {"HSE06": [0.13, 0.1]}, "lowest_sites_found": [{"what": "anion vacancy", "bonded_sites": ["Be", "Be", "Ga", "Ga", "Ga", "Ga"], "nearest_dopant_A": 2.1}]}, "zinc blende": {"search": "PET-MAD relaxed 91 starts, of which 91 kept this phase, and r²SCAN+rVV10 refined 2.", "r²SCAN+rVV10": {"a_A": 4.47, "volume_per_cation_site_A3": 22.34, "by_element": {"Ga": {"coordination": 3.9, "bond_A": 1.94, "bader_charge_e": 1.65}, "Be": {"coordination": 3.3, "bond_A": 1.73, "bader_charge_e": 1.72}, "N": {"coordination": 3.9, "bond_A": 1.923, "bader_charge_e": -1.69}}}, "r²SCAN": {"a_A": 4.48}, "PBEsol": {"a_A": 4.479}, "LDA": {"a_A": 4.438}, "gap_eV": {"r²SCAN+rVV10": 1.47, "r²SCAN": 1.55, "PBEsol": 1.21, "LDA": 1.23, "HSE06": 2.29}, "last_filled_and_first_empty_levels'_shifts_from_the_wurtzite_phase_eV": {"HSE06": [-0.01, 0.17]}, "lowest_sites_found": [{"what": "anion vacancy", "bonded_sites": ["Be", "Be", "Ga", "Ga"], "nearest_dopant_A": 1.9}]}}, "r²SCAN+rVV10_structure_of_the_wurtzite_phase": {"cell_A": [[9.487, 0.0, 0.0], [0.0, 10.954, 0.0], [0.0, 0.0, 10.322]], "fractional_positions": {"Ga": "0.0016 0.9992 0.0007; 0.1682 0.2490 0.0003; 0.9991 0.1667 0.2483; 0.1682 0.4158 0.2505; 0.0085 0.0028 0.4999; 0.1705 0.2468 0.4999; 0.0006 0.1666 0.7510; 0.1722 0.4151 0.7505; 0.0012 0.4990 0.0014; 0.1679 0.7514 0.0014; 0.9959 0.6670 0.2464; 0.1700 0.9179 0.2543; 0.0015 0.4981 0.5026; 0.1688 0.7535 0.4992; 0.0031 0.6649 0.7534; 0.1718 0.9186 0.7463; 0.3333 0.0008 0.9997; 0.4989 0.2528 0.9964; 0.3356 0.1643 0.2536; 0.5027 0.4205 0.2465; 0.4937 0.2436 0.5045; 0.3363 0.1673 0.7460; 0.3365 0.4975 0.9966; 0.5005 0.7508 0.0001; 0.3391 0.6656 0.2464; 0.5013 0.9136 0.2503; 0.3353 0.4975 0.5071; 0.4646 0.7731 0.5106; 0.3343 0.6602 0.7523; 0.4971 0.9222 0.7493; 0.6657 0.0013 0.0004; 0.8329 0.2499 0.0011; 0.6652 0.1681 0.2497; 0.8287 0.4224 0.2475; 0.6623 0.0020 0.5014; 0.8351 0.2465 0.5003; 0.6627 0.1725 0.7501; 0.8329 0.4164 0.7534; 0.6623 0.4984 0.9959; 0.8322 0.7492 0.0004; 0.8302 0.9124 0.2470; 0.6618 0.4643 0.5180; 0.8635 0.7662 0.5115; 0.6633 0.6626 0.7480; 0.8317 0.9201 0.7529", "Be": "0.3300 0.0052 0.5016; 0.4954 0.4141 0.7538; 0.6658 0.6661 0.2016", "N": "0.9994 0.9976 0.1897; 0.1680 0.2484 0.1892; 0.0005 0.1673 0.4368; 0.1681 0.4161 0.4397; 0.9997 0.9989 0.6880; 0.1661 0.2492 0.6879; 0.9997 0.1662 0.9395; 0.1665 0.4161 0.9388; 0.0007 0.4996 0.1899; 0.1674 0.7502 0.1905; 0.0001 0.6658 0.4371; 0.1773 0.9209 0.4427; 0.0010 0.4994 0.6900; 0.1685 0.7483 0.6878; 0.0003 0.6669 0.9404; 0.1674 0.9167 0.9359; 0.3355 0.9983 0.1867; 0.4998 0.2521 0.1870; 0.3326 0.1561 0.4416; 0.4977 0.4148 0.4351; 0.3344 0.0014 0.6762; 0.4995 0.2611 0.6913; 0.3334 0.1660 0.9359; 0.4997 0.4163 0.9273; 0.3333 0.4995 0.1864; 0.5122 0.7447 0.1909; 0.3348 0.6641 0.4372; 0.4928 0.9246 0.4386; 0.3439 0.4942 0.6934; 0.4995 0.7512 0.6878; 0.3337 0.6669 0.9396; 0.4999 0.9169 0.9373; 0.6664 0.0007 0.1889; 0.8322 0.2529 0.1896; 0.6659 0.1679 0.4387; 0.8321 0.4184 0.4384; 0.6665 0.0027 0.6890; 0.8340 0.2506 0.6882; 0.6667 0.1671 0.9384; 0.8335 0.4171 0.9402; 0.6656 0.5124 0.1880; 0.8212 0.7434 0.1910; 0.8320 0.9182 0.4374; 0.6580 0.4945 0.6948; 0.8324 0.7492 0.6894; 0.6662 0.6669 0.9349; 0.8331 0.9163 0.9399"}}, "run_times": ["one phase's search with PET-MAD, and its r²SCAN+rVV10 relaxations in our DFT code, 6 runs (95 atoms): 206 to 2,301 s each on 8 vCPUs (AMD EPYC, Intel Xeon).", "one route's r²SCAN+rVV10 relaxations and elastic bands in our DFT code, with starts and steps from PET-MAD (95 atoms): 835 s on 8 vCPUs (AMD EPYC).", "r²SCAN+rVV10 single points in our DFT code, with a search for lower electronic states and Bader charges (95 atoms): 1,109 s on 8 vCPUs (Intel Xeon).", "the phases, bands and saddle relaxed again in r²SCAN, in our DFT code, with steps from PET-MAD (95 atoms): 718 s on 8 vCPUs (Intel Xeon).", "r²SCAN single points in our DFT code, with a search for lower electronic states (95 atoms): 208 s on 8 vCPUs (Intel Xeon).", "the phases, bands and saddle relaxed again in PBEsol, in our DFT code, with steps from PET-MAD (95 atoms): 729 s on 8 vCPUs (Intel Xeon).", "PBEsol single points in our DFT code, with a search for lower electronic states (95 atoms): 298 s on 8 vCPUs (Intel Xeon).", "the phases, bands and saddle relaxed again in LDA, in our DFT code, with steps from PET-MAD (95 atoms): 309 s on 8 vCPUs (Intel Xeon).", "LDA single points in our DFT code, with a search for lower electronic states (95 atoms): 785 s on 8 vCPUs (Intel Xeon).", "HSE06 single points in our DFT code, with a search for lower electronic states (95 atoms): 3,783 s on 16 vCPUs (AMD EPYC)."]}